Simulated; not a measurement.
{"formula": "SrV(BO3)2", "space_group": "P-1", "property": "magnetic ground state among collinear orders", "method": {"name": "r²SCAN+U (U = 1 eV on V)", "program": "dft", "known_error": "On oxides and halides with a U in our tests, it told rightly whether a magnet has a net moment or is an antiferromagnet in 158 of 184, missed measured ordered moments by 0.3 μB on average, and gave an order to 10 of 11 that really have none. Its competing phases and elements may have used one too. Put on one zero, their energies agreed within 0.13 meV per atom in nine of ten, but about one magnetic run in fifty ended in another state."}, "notes": ["The moments are spins alone, and a site's is that within a sphere whose radius is about 0.4 of its atom's shortest bond.", "A U can give moments to a compound with one d electron that really has none, as it does the metal SrVO₃, and VO₂, whose ions really pair."], "caution": "Some of these results are doubtful; see the notes after them.", "values": {"magnetic_order": "antiferromagnetic", "kind_of_order_is_decided_in_this_method": true, "net_moment_μB_per_formula_unit": 0.0, "site_moments_μB": {"V": [0.81, -0.81]}, "list_of_orders": [{"order": "the ground state's order (spins opposed in half of the V–V pairs at 4.85 Å, none at 6.02 Å and all at 6.08 Å)", "energy_meV_per_magnetic_atom": -1.4}, {"order": "spins opposed in half of the V–V pairs at 4.85 Å, all at 6.02 Å and none at 6.08 Å", "energy_meV_per_magnetic_atom": -1.3}, {"order": "spins opposed in half of the V–V pairs at 4.85 Å, none at 6.02 Å and none at 6.08 Å", "energy_meV_per_magnetic_atom": -0.8}, {"order": "spins opposed in half of the V–V pairs at 4.85 Å, all at 6.02 Å and all at 6.08 Å", "energy_meV_per_magnetic_atom": -0.7}, {"order": "parallel spins", "energy_meV_per_magnetic_atom": 0}, {"order": "spins opposed in all of the V–V pairs at 4.85 Å, all at 6.02 Å and none at 6.08 Å", "energy_meV_per_magnetic_atom": 1.1}]}, "structure": {"cell": {"a": 4.848, "b": 4.849, "c": 6.019, "alpha": 90, "beta": 112.95, "gamma": 118.79}, "sites": [["Sr", "1a", 0, 0, 0], ["V", "1g", 0, 0.5, 0.5], ["B", "2i", 0.4682, 0.2296, 0.6992], ["O", "2i", 0.218, 0.5242, 0.2837], ["O", "2i", 0.2242, 0.3028, 0.6992], ["O", "2i", 0.408, 0.9274, 0.7133]], "relaxed_in": "r²SCAN+U (U = 1 eV on V)", "starting_structure": "a calculated one from the Alexandria database"}, "ground_state": {"method": "r²SCAN+U", "program": "dft", "energy_above_hull_meV_per_atom": 47}, "notes_on_the_results": {"notes": ["By their coarse meshes of k-points, the list's energies can be several meV off.", "Spins are opposed in half of the V–V pairs at 4.85 Å and in all at 4.94 Å. The spins form alternating (100) layers, 3.8 Å apart.", "This is the lowest state found from nine collinear starts. The list's distances and energies, per V, are from rougher runs with fewer k-points, on the structure relaxed from parallel spins. With the full k-points, and relaxed only where that promised a gain, this state lies 1.4 meV per V below parallel spins. Relaxing this order promised next to no gain, so its structure is the one to which the parallel start relaxed. The list leaves out further states, from 0.0 up.", "The electrons with a U may settle in several states, and this is the lowest that a search found in this cell."]}}